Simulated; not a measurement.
{"material": "amorphous Mg₂Sc₂O₅ on monolayer WS₂", "family": "amorphous insulators on monolayer channels", "design": {"channel": "WS2", "host": "Mg", "guest": "Sc", "share": 0.5, "nitrogen": 0}, "what": "one periodic stack of amorphous Mg₂Sc₂O₅ and monolayer WS₂, with two interfaces", "formula": "Mg28Sc28W12H8O74S24", "method": "A stack is periodic, with one perfect trigonal prismatic sheet of 12 formula units between the two faces of a film of the insulator. The film was melted and quenched alone by the learned potential PET-MAD, with every mass set to 25 u, and four hydrogens on each face, which extra anions balance (two H₂O in an oxide). Restraints kept it within 21 Å, the anions apart, and each hydrogen on an anion near its face. That potential, with D3's dispersion, laid the sheet on the film and set the stack's height. Then r²SCAN+rVV10 relaxed its atoms for up to about eight steps at Γ, and r²SCAN at one other k-point lined up the sheet and the film's middle by the potentials at their atoms. The insulator's edges are medians over 6 cells of the glass alone, which PET-MAD quenched and r²SCAN relaxed. They are from PBE0 with 1/ε∞ of exact exchange, in one snapshot of PET-MAD's zero-point and 300 K vibrations. The sheet is cut from the 2H crystal, as r²SCAN+rVV10 relaxes that. Its edges are the free sheet's in HSE06, each moved as spin–orbit coupling moves r²SCAN's. The code is our DFT code, but for the crystal, the spin–orbit shifts and the glass's ε∞, which are VASP's.", "check_against_measurements": {"summary": "This method failed its check, against 20 barriers for holes by photoemission on MoS₂ and WS₂ of one or more layers. A change of insulator was 1.31 eV off (root mean square), where 0.5 was allowed and predicting no change gives 1.28. The values were 1.0 eV off, and the worst, one each of TiO₂ and ZnO, 2.5 eV. Three changes of channel on silica were 0.95 eV off, against 0.57. Six conduction edges by internal photoemission were from 0.4 eV too low to 1.4 eV too high. These figures are from before hydrogen was tethered to the anions in the melt. The channel's gap, which the barrier for electrons subtracts, is unchecked, as are the density, the permittivity and the bonds.", "properties": {}}, "caveats": ["The barriers rest on the dipoles of the film's faces, which the potential and the assumed amount of hydrogen set, and the standard errors leave that out. The potential feels no long-range field, and nothing keeps a film unpolarised. So a stack's barriers are for the film's middle, between faces whose own can differ by 2 eV. An insulator that is grown on a sheet may meet it quite differently, and its screening of the sheet's gap isn't included.", "A stack has a gap if r²SCAN gives it over 0.3 eV at its one k-point. The others are averaged in, and the mean is unsound if they are the majority.", "By our own rule, a cell is partly crystallised if its cations' strongest Bragg peak is over half a perfect crystal's. Glassy ones have 0.15 to 0.4 of it, and some lie between.", "The hybrid's gaps of these glasses can miss those of real films by about 2 eV either way. Silica's is 9.9 eV against a measured 8.9 (Afanas'ev and Stesmans, 2000).", "The quick quench leaves defects in some films, such as molecules of water, or silicon with under four anions."], "this_stack": {"electron_barrier_ev": 2.461, "hole_barrier_ev": 1.22, "r2scan_gap_at_one_k_point_ev": 1.918}, "mean_of_all_stacks": {"electron_barrier_ev": 2.546, "hole_barrier_ev": 1.136, "percent_with_a_gap": 100.0}, "partly_crystallised": false, "strongest_bragg_peak_of_the_cations": 0.272, "closest_pair_across_without_hydrogen": {"atoms": "S–O", "angstrom": 2.84}, "hydrogens_on_no_anion": 0, "oxygens_with_two_or_more_hydrogens": 0, "quench_ps": 15.0, "structure_from_learned_potential": {"lattice_angstrom": [[10.97, 0.0, 0.0], [-5.485, 9.5, 0.0], [0.0, 0.0, 24.129]], "sites_fractional": [["W", 0.1606, 0.686, 0.0688], ["S", 0.8296, 0.3543, 0.0029], ["S", 0.8287, 0.3549, 0.1326], ["W", 0.3293, 0.023, 0.0685], ["S", 0.9964, 0.6868, 0.0029], ["S", 0.9932, 0.6875, 0.1325], ["W", 0.1623, 0.187, 0.0677], ["S", 0.8289, 0.8542, 0.0023], ["S", 0.83, 0.8551, 0.1302], ["W", 0.329, 0.5214, 0.0684], ["S", 0.9962, 0.1883, 0.0029], ["S", 0.9952, 0.1867, 0.1322], ["W", 0.4969, 0.8537, 0.0687], ["S", 0.1627, 0.5213, 0.0036], ["S", 0.1618, 0.5204, 0.1334], ["W", 0.4956, 0.3529, 0.067], ["S", 0.1634, 0.0214, 0.0026], ["S", 0.1607, 0.0203, 0.1327], ["W", 0.6614, 0.6864, 0.067], ["S", 0.3286, 0.3551, 0.0036], ["S", 0.3298, 0.3535, 0.1323], ["W", 0.8289, 0.0217, 0.0668], ["S", 0.4945, 0.6877, 0.0031], ["S", 0.4975, 0.6872, 0.1329], ["W", 0.662, 0.188, 0.0676], ["S", 0.3286, 0.8538, 0.0059], ["S", 0.3291, 0.8552, 0.1327], ["W", 0.8284, 0.5203, 0.0674], ["S", 0.4952, 0.1861, 0.0025], ["S", 0.4966, 0.1893, 0.1329], ["W", 0.9968, 0.8544, 0.0669], ["S", 0.6624, 0.5206, 0.0022], ["S", 0.6609, 0.5194, 0.1312], ["W", 0.9956, 0.3544, 0.068], ["S", 0.6609, 0.02, 0.0029], ["S", 0.6633, 0.0227, 0.132], ["O", 0.5937, 0.1267, 0.5862], ["Mg", 0.6436, 0.6346, 0.492], ["Mg", 0.7583, 0.9717, 0.4558], ["Sc", 0.595, 0.5246, 0.6112], ["Sc", 0.9951, 0.4814, 0.7749], ["O", 0.7338, 0.0539, 0.6986], ["O", 0.1643, 0.3504, 0.2511], ["Sc", 0.3086, 0.9455, 0.2988], ["Mg", 0.2088, 0.537, 0.2791], ["O", 0.523, 0.6292, 0.5572], ["Mg", 0.863, 0.9472, 0.5528], ["O", 0.8806, 0.3161, 0.6021], ["O", 0.9589, 0.6397, 0.752], ["Mg", 0.3862, 0.3826, 0.7295], ["O", 0.1146, 0.8162, 0.2707], ["Sc", 0.3887, 0.4243, 0.3827], ["O", 0.1361, 0.5212, 0.8367], ["O", 0.3251, 0.9904, 0.4733], ["O", 0.5986, 0.0649, 0.7923], ["Mg", 0.7871, 0.2525, 0.4489], ["O", 0.3078, 0.1324, 0.2676], ["Sc", 0.1757, 0.364, 0.8136], ["Mg", 0.151, 0.9602, 0.5299], ["Mg", 0.5969, 0.0681, 0.3617], ["O", 0.4232, 0.1016, 0.3617], ["Mg", 0.7019, 0.5512, 0.2923], ["O", 0.0137, 0.6092, 0.4166], ["Sc", 0.2727, 0.3415, 0.6145], ["O", 0.9783, 0.0112, 0.2753], ["O", 0.0926, 0.3008, 0.6469], ["Sc", 0.5181, 0.9439, 0.7206], ["O", 0.3924, 0.1392, 0.8136], ["Sc", 0.8804, 0.7931, 0.4117], ["Mg", 0.0571, 0.1875, 0.7153], ["Mg", 0.3602, 0.6286, 0.7022], ["O", 0.8809, 0.9809, 0.394], ["O", 0.1426, 0.5465, 0.7141], ["Mg", 0.1696, 0.7414, 0.7088], ["O", 0.4777, 0.6039, 0.4382], ["O", 0.9671, 0.9856, 0.7034], ["O", 0.7209, 0.9187, 0.6078], ["Sc", 0.1953, 0.7867, 0.4471], ["O", 0.893, 0.4078, 0.5048], ["O", 0.0326, 0.506, 0.317], ["Sc", 0.3335, 0.6804, 0.8277], ["Sc", 0.7282, 0.348, 0.5637], ["O", 0.6521, 0.3846, 0.6447], ["Mg", 0.2235, 0.1296, 0.8427], ["O", 0.2809, 0.1941, 0.6668], ["Sc", 0.4157, 0.7194, 0.3876], ["O", 0.6955, 0.8857, 0.2404], ["O", 0.4134, 0.4974, 0.6609], ["O", 0.5194, 0.4238, 0.3278], ["Sc", 0.9933, 0.8474, 0.7625], ["Sc", 0.8023, 0.9763, 0.3167], ["Mg", 0.122, 0.9931, 0.6486], ["O", 0.751, 0.5838, 0.44], ["Mg", 0.527, 0.8796, 0.2627], ["O", 0.0827, 0.9451, 0.8262], ["O", 0.2545, 0.6346, 0.4498], ["O", 0.7773, 0.7803, 0.7781], ["Sc", 0.0568, 0.4729, 0.638], ["Mg", 0.7539, 0.1149, 0.6212], ["O", 0.4379, 0.3224, 0.5753], ["O", 0.0847, 0.7536, 0.5186], ["O", 0.2279, 0.3726, 0.5277], ["O", 0.4155, 0.819, 0.5347], ["O", 0.426, 0.3113, 0.4373], ["O", 0.2736, 0.7925, 0.362], ["O", 0.1997, 0.2202, 0.3689], ["O", 0.5793, 0.4528, 0.7569], ["Mg", 0.904, 0.5858, 0.4883], ["O", 0.3395, 0.8124, 0.7693], ["Sc", 0.7539, 0.5093, 0.7146], ["Sc", 0.758, 0.8695, 0.6879], ["O", 0.1873, 0.557, 0.5738], ["O", 0.7062, 0.3804, 0.2677], ["Mg", 0.5732, 0.2384, 0.7729], ["O", 0.6304, 0.0381, 0.4426], ["Mg", 0.9454, 0.8245, 0.2573], ["Mg", 0.4128, 0.9779, 0.8268], ["Sc", 0.0099, 0.3231, 0.5288], ["Mg", 0.6267, 0.3763, 0.4267], ["O", 0.3725, 0.7892, 0.6521], ["Sc", 0.2764, 0.0947, 0.4142], ["Sc", 0.4488, 0.1678, 0.6289], ["O", 0.5608, 0.7715, 0.7207], ["O", 0.5086, 0.0442, 0.2742], ["Sc", 0.8316, 0.3378, 0.3099], ["Sc", 0.3435, 0.5922, 0.5151], ["O", 0.3322, 0.7288, 0.2502], ["Mg", 0.2935, 0.093, 0.7397], ["O", 0.1603, 0.108, 0.4803], ["Sc", 0.508, 0.2402, 0.2947], ["O", 0.7194, 0.2993, 0.3787], ["Sc", 0.5105, 0.0422, 0.5078], ["O", 0.6237, 0.257, 0.4912], ["O", 0.7917, 0.8287, 0.4856], ["O", 0.2194, 0.2307, 0.7691], ["O", 0.8633, 0.7092, 0.3333], ["O", 0.2899, 0.5317, 0.3512], ["Mg", 0.573, 0.6377, 0.7811], ["Mg", 0.045, 0.1526, 0.4292], ["O", 0.5205, 0.6918, 0.8523], ["O", 0.8836, 0.1176, 0.514], ["Mg", 0.7865, 0.1751, 0.7628], ["Sc", 0.2386, 0.7757, 0.5863], ["Mg", 0.3325, 0.2794, 0.5066], ["Sc", 0.0464, 0.7019, 0.3394], ["O", 0.056, 0.6666, 0.6343], ["O", 0.7822, 0.3552, 0.7561], ["O", 0.3621, 0.8349, 0.8816], ["O", 0.283, 0.9875, 0.5928], ["O", 0.7946, 0.1452, 0.3167], ["O", 0.0958, 0.882, 0.4001], ["O", 0.7607, 0.5603, 0.554], ["O", 0.201, 0.2721, 0.8817], ["Sc", 0.102, 0.4917, 0.3985], ["Mg", 0.9142, 0.7092, 0.6025], ["Sc", 0.1613, 0.1764, 0.2872], ["Mg", 0.521, 0.7952, 0.597], ["O", 0.9994, 0.9122, 0.5855], ["O", 0.4723, 0.1118, 0.7052], ["O", 0.0024, 0.3067, 0.4335], ["O", 0.1625, 0.9106, 0.7117], ["O", 0.355, 0.5252, 0.7756], ["O", 0.7599, 0.6737, 0.6621], ["O", 0.7598, 0.6805, 0.2307], ["O", 0.9896, 0.2774, 0.7725], ["O", 0.579, 0.8651, 0.3426], ["H", 0.3, 0.7414, 0.2145], ["H", 0.127, 0.3266, 0.214], ["H", 0.7089, 0.7306, 0.2251], ["H", 0.7508, 0.9407, 0.2094], ["H", 0.3493, 0.8365, 0.921], ["H", 0.7893, 0.8399, 0.8095], ["H", 0.5726, 0.7556, 0.8813], ["H", 0.2177, 0.3007, 0.9198]]}, "structure_after_r2scan": {"lattice_angstrom": [[10.97, 0.0, 0.0], [-5.485, 9.5, 0.0], [0.0, 0.0, 24.129]], "sites_fractional": [["W", 0.1512, 0.7084, 0.0662], ["S", 0.8189, 0.3756, 0.9998], ["S", 0.8189, 0.3759, 0.13], ["W", 0.319, 0.0439, 0.0661], ["S", 0.9866, 0.7086, 0.9999], ["S", 0.9838, 0.7087, 0.1304], ["W", 0.152, 0.2088, 0.0651], ["S", 0.8193, 0.8754, 0.9991], ["S", 0.82, 0.8755, 0.1279], ["W", 0.3192, 0.5435, 0.0657], ["S", 0.9859, 0.2098, 0.9996], ["S", 0.9844, 0.2083, 0.1297], ["W", 0.4862, 0.8757, 0.0658], ["S", 0.1528, 0.5436, 0.0005], ["S", 0.1512, 0.541, 0.1309], ["W", 0.4865, 0.3754, 0.0644], ["S", 0.1539, 0.0434, 0.9999], ["S", 0.1512, 0.0424, 0.1306], ["W", 0.6519, 0.7079, 0.0642], ["S", 0.3195, 0.3776, 0.001], ["S", 0.3203, 0.3756, 0.1299], ["W", 0.8187, 0.0424, 0.0641], ["S", 0.4846, 0.7094, 0.0001], ["S", 0.4873, 0.7087, 0.1303], ["W", 0.6522, 0.2091, 0.0649], ["S", 0.3178, 0.8762, 0.0027], ["S", 0.3192, 0.8767, 0.131], ["W", 0.8185, 0.5423, 0.0648], ["S", 0.4849, 0.2077, 0.9999], ["S", 0.487, 0.2106, 0.1306], ["W", 0.9868, 0.8759, 0.0643], ["S", 0.6525, 0.5418, 0.999], ["S", 0.651, 0.5408, 0.1293], ["W", 0.9855, 0.376, 0.0649], ["S", 0.6508, 0.0416, 0.9997], ["S", 0.6533, 0.0436, 0.1299], ["O", 0.5987, 0.1218, 0.5867], ["Mg", 0.6482, 0.6285, 0.4925], ["Mg", 0.7589, 0.9618, 0.4559], ["Sc", 0.5994, 0.5191, 0.6119], ["Sc", 0.9995, 0.477, 0.7762], ["O", 0.7397, 0.048, 0.6996], ["O", 0.1571, 0.3404, 0.2511], ["Sc", 0.3079, 0.9495, 0.3027], ["Mg", 0.209, 0.5266, 0.2804], ["O", 0.5268, 0.6231, 0.5579], ["Mg", 0.8683, 0.9424, 0.553], ["O", 0.8868, 0.3098, 0.6017], ["O", 0.9625, 0.6334, 0.7525], ["Mg", 0.3899, 0.3764, 0.7304], ["O", 0.1216, 0.8088, 0.2689], ["Sc", 0.3921, 0.4208, 0.3842], ["O", 0.1425, 0.5166, 0.8377], ["O", 0.3283, 0.9863, 0.4741], ["O", 0.6043, 0.0591, 0.7941], ["Mg", 0.7896, 0.2447, 0.4494], ["O", 0.3077, 0.1317, 0.2704], ["Sc", 0.179, 0.3575, 0.8141], ["Mg", 0.1554, 0.955, 0.5316], ["Mg", 0.5978, 0.0621, 0.3623], ["O", 0.4281, 0.1026, 0.3636], ["Mg", 0.7059, 0.5487, 0.2918], ["O", 0.0176, 0.6081, 0.4166], ["Sc", 0.2784, 0.3378, 0.6153], ["O", 0.9778, 0.0046, 0.2758], ["O", 0.0992, 0.297, 0.6487], ["Sc", 0.5241, 0.9381, 0.7217], ["O", 0.3957, 0.1312, 0.8143], ["Sc", 0.8866, 0.7876, 0.4117], ["Mg", 0.0597, 0.1803, 0.7163], ["Mg", 0.3646, 0.6225, 0.7031], ["O", 0.8803, 0.9718, 0.3934], ["O", 0.1472, 0.5407, 0.7153], ["Mg", 0.1762, 0.7363, 0.7096], ["O", 0.4807, 0.6003, 0.4388], ["O", 0.9725, 0.9788, 0.7049], ["O", 0.7258, 0.9138, 0.6081], ["Sc", 0.199, 0.784, 0.4475], ["O", 0.8977, 0.403, 0.5045], ["O", 0.0342, 0.4989, 0.3181], ["Sc", 0.3399, 0.6738, 0.8281], ["Sc", 0.7331, 0.3428, 0.564], ["O", 0.6576, 0.379, 0.6448], ["Mg", 0.2246, 0.1198, 0.8422], ["O", 0.2875, 0.1892, 0.6675], ["Sc", 0.4175, 0.7143, 0.3883], ["O", 0.6897, 0.8846, 0.239], ["O", 0.4188, 0.4922, 0.6619], ["O", 0.5222, 0.4224, 0.3279], ["Sc", 0.9987, 0.8405, 0.7644], ["Sc", 0.7984, 0.9677, 0.3166], ["Mg", 0.127, 0.9866, 0.6501], ["O", 0.7544, 0.578, 0.4394], ["Mg", 0.5167, 0.8681, 0.2634], ["O", 0.0832, 0.9324, 0.8303], ["O", 0.2578, 0.6319, 0.4505], ["O", 0.7823, 0.7722, 0.7781], ["Sc", 0.0614, 0.4672, 0.6391], ["Mg", 0.7572, 0.1095, 0.6224], ["O", 0.4421, 0.3173, 0.576], ["O", 0.0873, 0.749, 0.5188], ["O", 0.2309, 0.3684, 0.5282], ["O", 0.4195, 0.8132, 0.5358], ["O", 0.4292, 0.3079, 0.4388], ["O", 0.2782, 0.7885, 0.3619], ["O", 0.2015, 0.2162, 0.3709], ["O", 0.5833, 0.4452, 0.7571], ["Mg", 0.907, 0.5803, 0.4885], ["O", 0.3457, 0.8059, 0.7703], ["Sc", 0.7589, 0.5039, 0.7149], ["Sc", 0.7643, 0.8636, 0.6883], ["O", 0.1932, 0.5525, 0.5754], ["O", 0.7081, 0.3756, 0.2682], ["Mg", 0.5785, 0.2334, 0.7739], ["O", 0.6309, 0.0285, 0.4427], ["Mg", 0.9521, 0.8206, 0.2596], ["Mg", 0.4187, 0.9712, 0.8281], ["Sc", 0.0137, 0.3178, 0.5293], ["Mg", 0.6295, 0.37, 0.4281], ["O", 0.3757, 0.7838, 0.6534], ["Sc", 0.2788, 0.0921, 0.416], ["Sc", 0.4544, 0.1635, 0.6296], ["O", 0.5657, 0.7653, 0.7205], ["O", 0.5026, 0.035, 0.2754], ["Sc", 0.8329, 0.3316, 0.3109], ["Sc", 0.3482, 0.589, 0.5159], ["O", 0.3273, 0.7111, 0.2459], ["Mg", 0.3015, 0.0882, 0.7396], ["O", 0.1619, 0.1021, 0.4818], ["Sc", 0.5101, 0.2397, 0.2968], ["O", 0.7201, 0.2922, 0.3791], ["Sc", 0.5137, 0.0363, 0.509], ["O", 0.6274, 0.2503, 0.4917], ["O", 0.7985, 0.8225, 0.4859], ["O", 0.2227, 0.2235, 0.7697], ["O", 0.8698, 0.7038, 0.3326], ["O", 0.2911, 0.5252, 0.3522], ["Mg", 0.5782, 0.6318, 0.7811], ["Mg", 0.0441, 0.1455, 0.4307], ["O", 0.5304, 0.6914, 0.852], ["O", 0.8882, 0.1114, 0.5122], ["Mg", 0.7914, 0.1693, 0.7637], ["Sc", 0.2424, 0.77, 0.5876], ["Mg", 0.3347, 0.2744, 0.5079], ["Sc", 0.052, 0.6948, 0.3391], ["O", 0.0594, 0.6604, 0.6352], ["O", 0.7876, 0.3494, 0.7562], ["O", 0.3718, 0.8293, 0.8846], ["O", 0.2878, 0.9817, 0.5939], ["O", 0.7942, 0.1385, 0.3168], ["O", 0.1044, 0.8815, 0.3974], ["O", 0.7639, 0.5539, 0.5539], ["O", 0.1986, 0.2592, 0.8817], ["Sc", 0.1051, 0.4875, 0.3998], ["Mg", 0.9185, 0.7036, 0.6026], ["Sc", 0.1585, 0.1716, 0.2899], ["Mg", 0.5253, 0.7891, 0.5982], ["O", 0.0035, 0.907, 0.587], ["O", 0.4789, 0.1057, 0.7058], ["O", 0.005, 0.302, 0.433], ["O", 0.1682, 0.905, 0.7138], ["O", 0.3597, 0.5195, 0.7767], ["O", 0.764, 0.6676, 0.6625], ["O", 0.7653, 0.6841, 0.2305], ["O", 0.9939, 0.2725, 0.7736], ["O", 0.5786, 0.8576, 0.3418], ["H", 0.2631, 0.7378, 0.2296], ["H", 0.1066, 0.3114, 0.2164], ["H", 0.715, 0.7355, 0.2256], ["H", 0.7508, 0.9424, 0.2099], ["H", 0.307, 0.8148, 0.914], ["H", 0.7945, 0.8304, 0.81], ["H", 0.5856, 0.7636, 0.8784], ["H", 0.2059, 0.2858, 0.9199]]}, "definitions": "The barrier for holes is the channel's valence edge less the insulator's, and that for electrons is the insulator's conduction edge less the channel's. By our own rule, the glass's valence edge passes over one filled level for every 20 anions, which in oxides usually puts it 0.2 to 0.7 eV under the highest, and with nitrogen can put it further. Its conduction edge passes over up to as many empty levels that are spread over fewer than ten atoms.", "run_times": ["r²SCAN and HSE06 on the channel in our DFT code, 2 runs (3 to 12 atoms): 22 to 28 s each on 16 vCPUs (AMD EPYC, Intel Xeon).", "melt, quench and vibrations of the glass with PET-MAD, 6 runs (117 atoms): 1,901 to 2,045 s each on 4 vCPUs (AMD EPYC).", "r²SCAN relaxation of the glass in our DFT code, 6 runs (117 atoms): 92 to 457 s each on 16 vCPUs (AMD EPYC, Intel Xeon).", "levels of the glass in our DFT code, once with HSE06 and twice with dielectric-dependent PBE0, 6 runs (117 atoms): 309 to 605 s each on 16 vCPUs (AMD EPYC, Intel Xeon).", "melt and quench of the film with PET-MAD, 16 runs (138 atoms): 1,009 to 2,768 s each on 4 vCPUs (AMD EPYC, Intel Xeon).", "relaxation of the sheet on the film with PET-MAD and D3, 16 runs (174 atoms): 418 to 771 s each on 4 vCPUs (AMD EPYC).", "r²SCAN+rVV10 relaxation of the stack in our DFT code, 16 runs (174 atoms): 67 to 212 s each on 16 vCPUs (AMD EPYC, Intel Xeon)."]}